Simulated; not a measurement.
{"material": "amorphous Ga₀.₆Hf₀.₄O₁.₇ on Si", "family": "amorphous insulators on silicon, germanium and other cubic channels", "design": {"channel": "Si", "host": "Ga", "guest": "Hf", "share": 0.4, "nitrogen": 0}, "what": "one cell of amorphous Ga₀.₆Hf₀.₄O₁.₇", "formula": "Ga24Hf16O68", "method": "Quenched from the melt with the learned potential PET-MAD, which also gave the vibrations, and relaxed with its cell in r²SCAN (our DFT code). The gap with vibrations is from one snapshot, so its difference from the gap at rest is noisy. A gap is at Γ. It passes over one filled level for every 20 anions, and up to as many empty ones that are spread over fewer than ten atoms. The optical permittivity is from r²SCAN in VASP.", "check_against_measurements": {"summary": "This method failed its check, against internal photoemission from one group on 12 channels and photoemission from seven groups on silicon. Between channels, a change in the insulator's conduction edge over the channel's valence edge was 0.68 eV off (root mean square), where 0.5 was allowed and predicting no change gives 0.70. A change of insulator was 0.69 eV off for electrons, against 0.64, and 0.87 for holes, against 0.92. Without silica, both were about twice as far off as predicting no change. Against internal photoemission, the conduction edges of insulators other than silica lay 0.5 eV too low on silicon, on average, and 0.5 eV too high on germanium. Barriers for holes were 0.7 eV too high on average, and Al₂O₃'s and HfO₂'s on silicon 0.9 to 2.3 eV too high. Nine of the alloy channels weren't compared, SiGe among them. The channel's gap, which the barrier for electrons subtracts, is unchecked, as are the density, the permittivity and the bonds.", "properties": {}}, "caveats": ["By our own rule, a cell is partly crystallised if its cations' strongest Bragg peak is over half a perfect crystal's. Glassy ones have 0.15 to 0.4 of it, and some lie between.", "The hybrid's gaps of these glasses can miss those of real films by about 2 eV either way. Silica's is 9.9 eV against a measured 8.9 (Afanas'ev and Stesmans, 2000)."], "quench_ps": 14.4, "partly_crystallised": false, "density_g_cm3": 7.149, "optical_permittivity_zz": 3.835, "gap_ev": {"r2scan": 3.523, "hse06": 4.644, "dielectric_dependent_pbe0": 5.494, "dielectric_dependent_pbe0_with_vibrations": 5.195}, "cations": {"Ga": {"anions_around": 4.458, "median_bond_angstrom": 1.877}, "Hf": {"anions_around": 6.875, "median_bond_angstrom": 2.13}}, "largest_force_left_ev_angstrom": 0.033, "structure_from_learned_potential": {"lattice_angstrom": [[10.938, 0.0, 0.0], [0.0, 10.938, 0.0], [0.0, 0.0, 10.938]], "sites_fractional": [["O", 0.5499, 0.5521, 0.8087], ["O", 0.0714, 0.4559, 0.5473], ["O", 0.9426, 0.783, 0.765], ["O", 0.8076, 0.567, 0.679], ["O", 0.4177, 0.2599, 0.6215], ["O", 0.6337, 0.7177, 0.0206], ["Hf", 0.7637, 0.0952, 0.0577], ["Hf", 0.6027, 0.989, 0.313], ["Ga", 0.3105, 0.678, 0.2679], ["O", 0.1031, 0.9672, 0.0062], ["Ga", 0.6768, 0.4711, 0.7405], ["O", 0.288, 0.2936, 0.379], ["O", 0.7742, 0.0293, 0.4049], ["Hf", 0.1054, 0.4492, 0.1544], ["Hf", 0.0671, 0.1512, 0.058], ["O", 0.4505, 0.6148, 0.3442], ["Ga", 0.8244, 0.2461, 0.6688], ["Hf", 0.1171, 0.3131, 0.4522], ["O", 0.0768, 0.8637, 0.311], ["O", 0.2443, 0.7835, 0.1537], ["Ga", 0.9302, 0.5079, 0.782], ["Ga", 0.099, 0.817, 0.6953], ["Ga", 0.0712, 0.0699, 0.5937], ["O", 0.1505, 0.1903, 0.8905], ["O", 0.7804, 0.2879, 0.5097], ["O", 0.159, 0.2639, 0.176], ["Ga", 0.5598, 0.1919, 0.8259], ["O", 0.3453, 0.934, 0.7127], ["O", 0.2784, 0.1035, 0.0442], ["O", 0.1256, 0.7139, 0.5617], ["Ga", 0.3766, 0.451, 0.3783], ["O", 0.9459, 0.3404, 0.7557], ["O", 0.1049, 0.6103, 0.0533], ["O", 0.8623, 0.7505, 0.4842], ["Hf", 0.5692, 0.8974, 0.0142], ["O", 0.091, 0.982, 0.7592], ["Ga", 0.731, 0.7076, 0.3824], ["O", 0.7562, 0.5456, 0.4181], ["O", 0.3833, 0.6511, 0.9503], ["Ga", 0.8295, 0.7303, 0.6511], ["O", 0.4768, 0.7354, 0.6161], ["O", 0.5976, 0.0855, 0.9598], ["O", 0.321, 0.481, 0.5361], ["Hf", 0.8457, 0.1958, 0.3416], ["Ga", 0.6641, 0.4043, 0.4563], ["Ga", 0.4623, 0.7441, 0.4575], ["Ga", 0.023, 0.7514, 0.4257], ["O", 0.5827, 0.4531, 0.5976], ["O", 0.7658, 0.9304, 0.9047], ["O", 0.4896, 0.0411, 0.4456], ["Hf", 0.8056, 0.671, 0.0646], ["O", 0.3106, 0.5939, 0.7308], ["Ga", 0.5342, 0.5824, 0.9741], ["Hf", 0.3271, 0.2708, 0.9566], ["O", 0.7862, 0.7102, 0.2304], ["O", 0.004, 0.1647, 0.4366], ["O", 0.9141, 0.1366, 0.179], ["O", 0.3144, 0.8003, 0.3934], ["O", 0.2668, 0.0386, 0.262], ["O", 0.7018, 0.3018, 0.772], ["O", 0.0168, 0.6346, 0.2951], ["O", 0.2486, 0.5181, 0.2696], ["Ga", 0.0711, 0.752, 0.1611], ["Ga", 0.844, 0.9694, 0.5432], ["O", 0.0064, 0.3375, 0.0238], ["O", 0.6066, 0.8145, 0.3951], ["O", 0.1359, 0.2242, 0.6224], ["O", 0.5905, 0.4852, 0.0929], ["O", 0.9156, 0.1003, 0.9477], ["Hf", 0.4071, 0.0819, 0.6042], ["O", 0.5301, 0.3765, 0.3522], ["Ga", 0.6634, 0.9445, 0.765], ["Hf", 0.2526, 0.0026, 0.8701], ["O", 0.8199, 0.522, 0.9129], ["O", 0.9422, 0.794, 0.0441], ["Hf", 0.4173, 0.4279, 0.692], ["O", 0.0026, 0.3812, 0.3138], ["O", 0.2051, 0.7811, 0.8275], ["O", 0.8877, 0.0924, 0.6567], ["O", 0.2312, 0.0337, 0.5213], ["Hf", 0.3969, 0.7645, 0.7735], ["O", 0.0825, 0.5634, 0.7762], ["O", 0.7042, 0.9422, 0.141], ["Ga", 0.8491, 0.3897, 0.0181], ["O", 0.7373, 0.8707, 0.6352], ["Hf", 0.9557, 0.923, 0.9004], ["O", 0.0075, 0.9166, 0.5454], ["O", 0.4788, 0.9278, 0.1817], ["O", 0.2529, 0.3871, 0.8016], ["O", 0.4262, 0.2665, 0.1356], ["O", 0.3728, 0.1354, 0.8224], ["Ga", 0.215, 0.9383, 0.3855], ["Ga", 0.182, 0.5607, 0.6147], ["Hf", 0.2207, 0.5735, 0.9069], ["Ga", 0.8786, 0.4999, 0.3066], ["O", 0.3792, 0.9028, 0.9683], ["Ga", 0.1109, 0.2987, 0.7676], ["O", 0.5862, 0.0783, 0.6992], ["O", 0.556, 0.8385, 0.8333], ["O", 0.8847, 0.5116, 0.1357], ["O", 0.7615, 0.3573, 0.2869], ["O", 0.7283, 0.2808, 0.0422], ["Hf", 0.5981, 0.3301, 0.181], ["Ga", 0.3046, 0.2019, 0.2366], ["O", 0.6643, 0.1519, 0.2359], ["Ga", 0.316, 0.9425, 0.127], ["O", 0.4782, 0.3345, 0.8706], ["O", 0.2477, 0.4297, 0.0254]]}, "structure_after_r2scan": {"lattice_angstrom": [[10.901, -0.065, -0.067], [-0.065, 10.916, 0.095], [-0.067, 0.095, 10.966]], "sites_fractional": [["O", 0.5494, 0.552, 0.8043], ["O", 0.0585, 0.462, 0.5465], ["O", 0.9418, 0.7822, 0.764], ["O", 0.8047, 0.5668, 0.6777], ["O", 0.4201, 0.2583, 0.6238], ["O", 0.6332, 0.7188, 0.018], ["Hf", 0.7655, 0.0964, 0.061], ["Hf", 0.6052, 0.9899, 0.312], ["Ga", 0.3051, 0.6764, 0.2754], ["O", 0.1037, 0.9638, 0.0066], ["Ga", 0.6723, 0.4704, 0.7348], ["O", 0.2913, 0.2896, 0.3786], ["O", 0.7775, 0.0317, 0.404], ["Hf", 0.1068, 0.4467, 0.1512], ["Hf", 0.0684, 0.1473, 0.0601], ["O", 0.4459, 0.6134, 0.3544], ["Ga", 0.8202, 0.2443, 0.6691], ["Hf", 0.1247, 0.3237, 0.4602], ["O", 0.0748, 0.8661, 0.3112], ["O", 0.2433, 0.7825, 0.1579], ["Ga", 0.9275, 0.5065, 0.7808], ["Ga", 0.0971, 0.8206, 0.6933], ["Ga", 0.0719, 0.0746, 0.5916], ["O", 0.1506, 0.1897, 0.8936], ["O", 0.7767, 0.2856, 0.5093], ["O", 0.1646, 0.2635, 0.1705], ["Ga", 0.5543, 0.1902, 0.8255], ["O", 0.3449, 0.9378, 0.7131], ["O", 0.2798, 0.1016, 0.0457], ["O", 0.1231, 0.7169, 0.5619], ["Ga", 0.3773, 0.447, 0.3811], ["O", 0.9428, 0.3391, 0.756], ["O", 0.1081, 0.6115, 0.0528], ["O", 0.8607, 0.7523, 0.4834], ["Hf", 0.5676, 0.8971, 0.0151], ["O", 0.0912, 0.9837, 0.7596], ["Ga", 0.7313, 0.7035, 0.3803], ["O", 0.7607, 0.5421, 0.4189], ["O", 0.3861, 0.6505, 0.9439], ["Ga", 0.8275, 0.7309, 0.6496], ["O", 0.4814, 0.7442, 0.6156], ["O", 0.6004, 0.0832, 0.9586], ["O", 0.3012, 0.4627, 0.5352], ["Hf", 0.8522, 0.1997, 0.3426], ["Ga", 0.6634, 0.4041, 0.4574], ["Ga", 0.4643, 0.7483, 0.4575], ["Ga", 0.0207, 0.7524, 0.4253], ["O", 0.576, 0.4562, 0.5922], ["O", 0.7667, 0.9249, 0.9025], ["O", 0.4916, 0.04, 0.4438], ["Hf", 0.8029, 0.6653, 0.0631], ["O", 0.3099, 0.5947, 0.7229], ["Ga", 0.537, 0.5818, 0.9689], ["Hf", 0.3269, 0.272, 0.9604], ["O", 0.7843, 0.7004, 0.2287], ["O", 0.0088, 0.1718, 0.4428], ["O", 0.9167, 0.1377, 0.1819], ["O", 0.3137, 0.8016, 0.3957], ["O", 0.2659, 0.0379, 0.2621], ["O", 0.6968, 0.302, 0.7672], ["O", 0.0176, 0.6361, 0.2976], ["O", 0.2474, 0.5149, 0.2711], ["Ga", 0.07, 0.7515, 0.161], ["Ga", 0.8427, 0.971, 0.545], ["O", 0.0073, 0.3352, 0.0211], ["O", 0.6097, 0.8131, 0.3916], ["O", 0.1386, 0.2278, 0.6273], ["O", 0.6061, 0.4893, 0.0884], ["O", 0.9158, 0.097, 0.9513], ["Hf", 0.4095, 0.0816, 0.5998], ["O", 0.5323, 0.3784, 0.349], ["Ga", 0.664, 0.9436, 0.7645], ["Hf", 0.2535, 0.0025, 0.8712], ["O", 0.8217, 0.5232, 0.9128], ["O", 0.9402, 0.7904, 0.0445], ["Hf", 0.4121, 0.4256, 0.6935], ["O", 0.0078, 0.379, 0.3143], ["O", 0.2051, 0.7795, 0.8249], ["O", 0.8845, 0.0919, 0.6595], ["O", 0.2314, 0.0366, 0.5203], ["Hf", 0.3963, 0.766, 0.7689], ["O", 0.0812, 0.5609, 0.7762], ["O", 0.7051, 0.9415, 0.1424], ["Ga", 0.8509, 0.3898, 0.0185], ["O", 0.7351, 0.8704, 0.6348], ["Hf", 0.9546, 0.9217, 0.899], ["O", 0.0066, 0.9206, 0.5466], ["O", 0.4792, 0.9285, 0.183], ["O", 0.2524, 0.3864, 0.8019], ["O", 0.4289, 0.2681, 0.1366], ["O", 0.3745, 0.1367, 0.8281], ["Ga", 0.2135, 0.9393, 0.3872], ["Ga", 0.1744, 0.5619, 0.616], ["Hf", 0.2197, 0.5778, 0.9067], ["Ga", 0.8837, 0.5005, 0.3066], ["O", 0.3773, 0.9017, 0.9716], ["Ga", 0.1076, 0.2984, 0.7716], ["O", 0.5855, 0.0779, 0.6997], ["O", 0.5522, 0.8417, 0.8346], ["O", 0.8937, 0.5094, 0.1352], ["O", 0.7662, 0.358, 0.2839], ["O", 0.7288, 0.2808, 0.0412], ["Hf", 0.6023, 0.3318, 0.1798], ["Ga", 0.3073, 0.2012, 0.2384], ["O", 0.665, 0.153, 0.233], ["Ga", 0.3158, 0.9425, 0.1292], ["O", 0.4783, 0.3357, 0.8727], ["O", 0.2496, 0.4324, 0.024]]}, "run_times": ["r²SCAN and HSE06 on the channel's crystal in our DFT code (8 atoms): 26 s on 16 vCPUs (Intel Xeon).", "melt, quench and vibrations of the glass with PET-MAD, 6 runs (108 atoms): 5,828 to 6,264 s each on 4 vCPUs (AMD EPYC).", "r²SCAN relaxation of the glass in our DFT code, 6 runs (108 atoms): 236 to 1,474 s each on 16 vCPUs (AMD EPYC, Intel Xeon).", "levels of the glass in our DFT code, once with HSE06 and twice with dielectric-dependent PBE0, 6 runs (108 atoms): 441 to 980 s each on 16 vCPUs (AMD EPYC, Intel Xeon).", "melt and quench of the insulator on the channel with PET-MAD, 10 runs (231 atoms): 1,062 to 1,667 s each on 16 vCPUs (AMD EPYC).", "r²SCAN relaxation of the stack in our DFT code, 10 runs (231 atoms): 153 to 307 s each on 16 vCPUs (AMD EPYC, Intel Xeon)."]}